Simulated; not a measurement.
{"series": "the reactions of one O vacancy (at O168, a vacancy of O) in a stack of amorphous HfO₂ on amorphous SiO₂, by the reagent", "what_changes": "the reagent", "about": "These values are gathered from the members' own records, and the series may have further members that aren't given here. A pair of members is compared in the methods that have both. The methods disagree on it if two put it in opposite orders, each by more than any stated margin, and it's otherwise too close to tell if one is within that margin. Signs are counted likewise. A percentage is null where the mean size is within the margin. Agreement between methods doesn't show that they're right.", "quantities": [{"quantity": "the barrier from the start, in eV", "methods_and_checks": [{"for": ["H that leaves"], "about": "Plane-wave PAW DFT, with waves that fade out about a cutoff of 510 eV and end at 561, the one k-point (¼, ¼, ¼) and 0.01 eV of Gaussian smearing. A learned potential proposed each route, and r²SCAN and HSE06 each relaxed its ends and its elastic band, unless a member's note says otherwise. The other hybrids are single points on HSE06's path, and the other functionals on r²SCAN's. Each member has its own lowest route, so the partner atoms can differ, as well as what the series changes. A route has a start and an end. Each is this route's own local minimum, with the reactants or the products side by side, and their lowest form can lie well under it. Against 10 measured activation energies of H₂'s reaction with dangling bonds and of the H's loss, with zero-point terms, HSE06 was 0.35 eV off on average (16% of their size). That missed our marks, but beat predicting no change between like cases. The others' mean misses were: HISS 0.36 eV (17%), r²SCAN 0.39 eV (18%). At the Si and Ge of a channel, its barriers counted from H₂ in the gas were on average 0.33 eV too low (21%), and its energies to free an H atom 0.48 eV too high (18%). Some of the measured barriers count from H₂ dissolved in the oxide, which could move that first error by 0.1 eV (6%) either way. Those are all in Si, SiGe, SiC or SiO₂, and no other material's, passivant's or step's energy was checked."}, {"for": ["H₂"], "about": "Plane-wave PAW DFT, with waves that fade out about a cutoff of 510 eV and end at 561, the one k-point (¼, ¼, ¼) and 0.01 eV of Gaussian smearing. A learned potential proposed each route, and r²SCAN and HSE06 each relaxed its ends and its elastic band, unless a member's note says otherwise. The other hybrids are single points on HSE06's path, and the other functionals on r²SCAN's. Each member has its own lowest route, so the partner atoms can differ, as well as what the series changes. A route has a start and an end. Each is this route's own local minimum, with the reactants or the products side by side, and their lowest form can lie well under it. A site alone was relaxed once from the clean stack's structure, with no search for lower forms. Against 10 measured activation energies of H₂'s reaction with dangling bonds and of the H's loss, with zero-point terms, HSE06 was 0.35 eV off on average (16% of their size). That missed our marks, but beat predicting no change between like cases. The others' mean misses were: HISS 0.36 eV (17%), r²SCAN 0.39 eV (18%). At the Si and Ge of a channel, its barriers counted from H₂ in the gas were on average 0.33 eV too low (21%), and its energies to free an H atom 0.48 eV too high (18%). Some of the measured barriers count from H₂ dissolved in the oxide, which could move that first error by 0.1 eV (6%) either way. Those are all in Si, SiGe, SiC or SiO₂, and no other material's, passivant's or step's energy was checked."}], "members": [{"member": "H that leaves", "note": "The step is Si–H–Si → Si–Si + H on a nearby anion, in a cell of charge +1.", "HSE06": 2.09, "HISS": 2.3, "r²SCAN": 2.09}, {"member": "H₂", "note": "The step is Si–Si + H₂ → Si–H + H–Si. In r²SCAN another route's end, with the products placed otherwise, lies 0.81 eV under this one's, so the barrier from there is that much higher.", "HSE06": 3.38, "HISS": 3.51, "r²SCAN": 3.29, "r²SCAN+rVV10": 3.27, "RPBE": 3.53}], "agreement": {"margin": 0.05, "all methods": {"on_each_member's_sign": {"agree": 2, "disagree": 0}, "on_each_pair's_order": {"agree": 1, "disagree": 0}}, "HISS against HSE06": {"on_each_member's_sign": {"agree": 2, "disagree": 0}, "on_each_pair's_order": {"agree": 1, "disagree": 0}, "mean_difference": 0.17, "mean_absolute_difference_as_percent_of_the_mean_size": 6.2, "mean_absolute_difference_in_changes_between_members_as_percent_of_their_mean_size": 6.2}, "r²SCAN against HSE06": {"on_each_member's_sign": {"agree": 2, "disagree": 0}, "on_each_pair's_order": {"agree": 1, "disagree": 0}, "mean_difference": -0.045, "mean_absolute_difference_as_percent_of_the_mean_size": 1.6, "mean_absolute_difference_in_changes_between_members_as_percent_of_their_mean_size": 7.0}}}, {"quantity": "the reverse barrier, in eV", "methods_and_checks": [{"for": ["H that leaves"], "about": "Plane-wave PAW DFT, with waves that fade out about a cutoff of 510 eV and end at 561, the one k-point (¼, ¼, ¼) and 0.01 eV of Gaussian smearing. A learned potential proposed each route, and r²SCAN and HSE06 each relaxed its ends and its elastic band, unless a member's note says otherwise. The other hybrids are single points on HSE06's path, and the other functionals on r²SCAN's. Each member has its own lowest route, so the partner atoms can differ, as well as what the series changes. A route has a start and an end. Each is this route's own local minimum, with the reactants or the products side by side, and their lowest form can lie well under it. Against 10 measured activation energies of H₂'s reaction with dangling bonds and of the H's loss, with zero-point terms, HSE06 was 0.35 eV off on average (16% of their size). That missed our marks, but beat predicting no change between like cases. The others' mean misses were: HISS 0.36 eV (17%), r²SCAN 0.39 eV (18%). At the Si and Ge of a channel, its barriers counted from H₂ in the gas were on average 0.33 eV too low (21%), and its energies to free an H atom 0.48 eV too high (18%). Some of the measured barriers count from H₂ dissolved in the oxide, which could move that first error by 0.1 eV (6%) either way. Those are all in Si, SiGe, SiC or SiO₂, and no other material's, passivant's or step's energy was checked."}, {"for": ["H₂"], "about": "Plane-wave PAW DFT, with waves that fade out about a cutoff of 510 eV and end at 561, the one k-point (¼, ¼, ¼) and 0.01 eV of Gaussian smearing. A learned potential proposed each route, and r²SCAN and HSE06 each relaxed its ends and its elastic band, unless a member's note says otherwise. The other hybrids are single points on HSE06's path, and the other functionals on r²SCAN's. Each member has its own lowest route, so the partner atoms can differ, as well as what the series changes. A route has a start and an end. Each is this route's own local minimum, with the reactants or the products side by side, and their lowest form can lie well under it. A site alone was relaxed once from the clean stack's structure, with no search for lower forms. Against 10 measured activation energies of H₂'s reaction with dangling bonds and of the H's loss, with zero-point terms, HSE06 was 0.35 eV off on average (16% of their size). That missed our marks, but beat predicting no change between like cases. The others' mean misses were: HISS 0.36 eV (17%), r²SCAN 0.39 eV (18%). At the Si and Ge of a channel, its barriers counted from H₂ in the gas were on average 0.33 eV too low (21%), and its energies to free an H atom 0.48 eV too high (18%). Some of the measured barriers count from H₂ dissolved in the oxide, which could move that first error by 0.1 eV (6%) either way. Those are all in Si, SiGe, SiC or SiO₂, and no other material's, passivant's or step's energy was checked."}], "members": [{"member": "H that leaves", "note": "The step is Si–H–Si → Si–Si + H on a nearby anion, in a cell of charge +1.", "HSE06": 2.32, "HISS": 2.45, "r²SCAN": 2.18}, {"member": "H₂", "note": "The step is Si–Si + H₂ → Si–H + H–Si. In r²SCAN another route's end, with the products placed otherwise, lies 0.81 eV under this one's, so the barrier from there is that much higher.", "HSE06": 1.8, "HISS": 1.91, "r²SCAN": 1.75, "r²SCAN+rVV10": 1.71, "RPBE": 1.97}], "agreement": {"margin": 0.05, "all methods": {"on_each_member's_sign": {"agree": 2, "disagree": 0}, "on_each_pair's_order": {"agree": 1, "disagree": 0}}, "HISS against HSE06": {"on_each_member's_sign": {"agree": 2, "disagree": 0}, "on_each_pair's_order": {"agree": 1, "disagree": 0}, "mean_difference": 0.12, "mean_absolute_difference_as_percent_of_the_mean_size": 5.8, "mean_absolute_difference_in_changes_between_members_as_percent_of_their_mean_size": 3.8}, "r²SCAN against HSE06": {"on_each_member's_sign": {"agree": 2, "disagree": 0}, "on_each_pair's_order": {"agree": 1, "disagree": 0}, "mean_difference": -0.095, "mean_absolute_difference_as_percent_of_the_mean_size": 4.6, "mean_absolute_difference_in_changes_between_members_as_percent_of_their_mean_size": 17.3}}}, {"quantity": "the reaction energy, in eV", "methods_and_checks": [{"for": ["H that leaves"], "about": "Plane-wave PAW DFT, with waves that fade out about a cutoff of 510 eV and end at 561, the one k-point (¼, ¼, ¼) and 0.01 eV of Gaussian smearing. A learned potential proposed each route, and r²SCAN and HSE06 each relaxed its ends and its elastic band, unless a member's note says otherwise. The other hybrids are single points on HSE06's path, and the other functionals on r²SCAN's. Each member has its own lowest route, so the partner atoms can differ, as well as what the series changes. A route has a start and an end. Each is this route's own local minimum, with the reactants or the products side by side, and their lowest form can lie well under it. Against 10 measured activation energies of H₂'s reaction with dangling bonds and of the H's loss, with zero-point terms, HSE06 was 0.35 eV off on average (16% of their size). That missed our marks, but beat predicting no change between like cases. The others' mean misses were: HISS 0.36 eV (17%), r²SCAN 0.39 eV (18%). At the Si and Ge of a channel, its barriers counted from H₂ in the gas were on average 0.33 eV too low (21%), and its energies to free an H atom 0.48 eV too high (18%). Some of the measured barriers count from H₂ dissolved in the oxide, which could move that first error by 0.1 eV (6%) either way. Those are all in Si, SiGe, SiC or SiO₂, and no other material's, passivant's or step's energy was checked."}, {"for": ["H₂"], "about": "Plane-wave PAW DFT, with waves that fade out about a cutoff of 510 eV and end at 561, the one k-point (¼, ¼, ¼) and 0.01 eV of Gaussian smearing. A learned potential proposed each route, and r²SCAN and HSE06 each relaxed its ends and its elastic band, unless a member's note says otherwise. The other hybrids are single points on HSE06's path, and the other functionals on r²SCAN's. Each member has its own lowest route, so the partner atoms can differ, as well as what the series changes. A route has a start and an end. Each is this route's own local minimum, with the reactants or the products side by side, and their lowest form can lie well under it. A site alone was relaxed once from the clean stack's structure, with no search for lower forms. Against 10 measured activation energies of H₂'s reaction with dangling bonds and of the H's loss, with zero-point terms, HSE06 was 0.35 eV off on average (16% of their size). That missed our marks, but beat predicting no change between like cases. The others' mean misses were: HISS 0.36 eV (17%), r²SCAN 0.39 eV (18%). At the Si and Ge of a channel, its barriers counted from H₂ in the gas were on average 0.33 eV too low (21%), and its energies to free an H atom 0.48 eV too high (18%). Some of the measured barriers count from H₂ dissolved in the oxide, which could move that first error by 0.1 eV (6%) either way. Those are all in Si, SiGe, SiC or SiO₂, and no other material's, passivant's or step's energy was checked."}], "members": [{"member": "H that leaves", "note": "The step is Si–H–Si → Si–Si + H on a nearby anion, in a cell of charge +1.", "HSE06": -0.23, "HISS": -0.15, "r²SCAN": -0.09}, {"member": "H₂", "note": "The step is Si–Si + H₂ → Si–H + H–Si. In r²SCAN another route's end, with the products placed otherwise, lies 0.81 eV under this one's, so the barrier from there is that much higher.", "HSE06": 1.59, "HISS": 1.6, "r²SCAN": 1.54, "r²SCAN+rVV10": 1.55, "RPBE": 1.57}], "agreement": {"margin": 0.05, "all methods": {"on_each_member's_sign": {"agree": 2, "disagree": 0}, "on_each_pair's_order": {"agree": 1, "disagree": 0}}, "HISS against HSE06": {"on_each_member's_sign": {"agree": 2, "disagree": 0}, "on_each_pair's_order": {"agree": 1, "disagree": 0}, "mean_difference": 0.045, "mean_absolute_difference_as_percent_of_the_mean_size": 4.9, "mean_absolute_difference_in_changes_between_members_as_percent_of_their_mean_size": 3.8}, "r²SCAN against HSE06": {"on_each_member's_sign": {"agree": 2, "disagree": 0}, "on_each_pair's_order": {"agree": 1, "disagree": 0}, "mean_difference": 0.045, "mean_absolute_difference_as_percent_of_the_mean_size": 10.4, "mean_absolute_difference_in_changes_between_members_as_percent_of_their_mean_size": 10.4}}}]}